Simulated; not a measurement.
{"formula": "RbSbO2", "space_group": "C2/c", "property": "effective masses", "method": {"name": "r²SCAN without spin–orbit coupling or phonons, as the bare bands' conductivity masses, averaged over each edge's carriers at 300 K", "program": "The DFT code and BoltzTraP2 26.3.1", "known_error": "In our tests against HSE06 with spin–orbit coupling, r²SCAN's mean masses were 8% off for the electrons of 12 semiconductors and 13% off for the holes of nine, which were mostly too light."}, "notes": ["A carrier's mass is the harmonic mean over directions.", "The distance to the next band is the least at one k-point, among the states within 0.1 eV of the edge.", "Coordinates of k are in the reciprocal axes of the conventional cell.", "The remaining notes are on the crystal's structure and ground state.", "The gap in r²SCAN is typically 20 to 30% too narrow, by our tests."], "caution": "The crystal's structure or ground state is in some doubt; see the notes after the results.", "values": {"electron_mass_mₑ": 0.94, "electron_masses_by_direction_mₑ": {"along b": 0.66, "along [10−1]": 0.9, "at 22° from the normal to the ab plane": 1.8}, "electron_density_of_states_mass_mₑ": 1.1, "effective_density_of_conduction_states_at_300_K_per_cm3": 2.8e+19, "conduction_bottom_at": "zone-boundary point k = (0, 1, 0)", "distance_to_the_next_conduction_band_eV": 1.44, "hole_mass_mₑ": 2.9, "hole_masses_by_direction_mₑ": {"at 6° from c": 1.1, "along b": 11, "at 6° from the normal to the bc plane": 17}, "hole_density_of_states_mass_mₑ": 7.0, "effective_density_of_valence_states_at_300_K_per_cm3": 4.7e+20, "valence_top_at": "near k = (0, 0.72, 0)", "distance_to_the_next_valence_band_eV": 0.96}, "structure": {"cell": {"a": 8, "b": 9.021, "c": 5.596, "beta": 123.32}, "sites": [["Rb", "4e", 0, 0.1415, 0.25], ["Sb", "4e", 0, 0.5892, 0.25], ["O", "8f", 0.1756, 0.4528, 0.21]], "relaxed_in": "r²SCAN", "starting_structure": "a calculated one from the Materials Project"}, "ground_state": {"method": "r²SCAN", "program": "dft", "energy_above_hull_meV_per_atom": 0, "magnetic_order": "none"}, "notes_on_the_results": {"notes": ["The valence band comes within 0.02 eV of its top at the zone-boundary point k = (0, 1, 0) too.", "The remaining notes are on the crystal's structure and ground state.", "Learned potentials relaxed some other structures of this formula and put them higher, and DFT didn't calculate them, so one may still be lower."]}, "run_times": {"this_property": ["r²SCAN single point with band energies, 2 runs (8 atoms, 60 k-points): 6 s (bands at 1 k-point) and 12 s (bands at 109 k-points) on 4 vCPUs (AMD EPYC).", "r²SCAN single point with band energies, 4 runs (8 atoms, 60 k-points): from 7 s (bands at 289 k-points) to 9 s (bands at 320 k-points) on 16 vCPUs (AMD EPYC), summing to 31 s.", "BoltzTraP2, band interpolation and Boltzmann transport (8 atoms, 2 bands, 623 irreducible k-points): 7 s on 4 vCPUs (AMD EPYC).", "Together these used 9.9 vCPU-minutes."]}}